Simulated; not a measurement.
{"material": "amorphous SiO₂/largely crystalline HfO₂ with an oxide layer of 75% Lu and 25% W", "family": "dipole layers between amorphous silica and largely crystalline hafnia", "design": {"dopant": "W", "codopant": "Lu", "share": 75}, "added_cations_1e14_per_cm2": {"Lu": 5.44, "W": 1.81}, "method": "Learned potentials made this structure. NEP89 quenched the two films, and PET-MAD relaxed them, and then, with every mass set to 25 u, melted the middle of the stack at 5000 K, held it at 3200 K for 4.5 ps, cooled it to 1400 K in 9 ps and then to 100 K, and relaxed it. r²SCAN at 500 eV (PAW, Γ point, dipole correction) then relaxed it for up to 12 steps, towards 0.12 eV/Å. Atoms tagged 0 stayed where the potentials put them, and those tagged 2 moved as one body. The undoped stacks' and crystalline oxides' values were calculated beforehand in the DFT code, with the same PAW files. A threshold shift is the vacuum step of a blank, which is the same stack with a layer of HfO₂, less this stack's.", "check_against_measurements": "This method missed its check: for six elements, differences between mean shifts were 0.32 V off, where 0.25 was allowed and predicting no change gives 0.44. That supports a large change's direction, and not its size. The other quantities are unchecked. No measured shift was compared for Lu. No measured shift was compared for W.", "limits": "There is no silicon channel, gate metal or fixed charge, and the layer was put at the interface by hand. The potentials have no explicit long-range electrostatics. PET-MAD's energies favour large dipoles more than r²SCAN's do, so it probably exaggerates differences between layers. The slab's free faces can set its gap. The melt's height is fixed by an assumed volume for each oxide, which the added thickness mostly repeats.", "note": "This is one small glass. Its step scatters from glass to glass by 0.6 to 1.2 V, depending on the layer, so only the mean of many is a prediction. A state's shares are as the DFT code divides it among the atoms, and another division would give other shares.", "zero_of_the_shifts": "The blank only adds HfO₂ to HfO₂, which should shift nothing, yet its vacuum step lies 0.26 ± 0.05 V from that of the stack with no layer, for an unknown cause. So the zero of these shifts is unsure by about that much, and those from the blank were mostly more negative than the measured ones. This layer's mean shift is negative from the blank and positive from the stack with no layer, so the calculation doesn't show which way it moves a threshold.", "threshold_shift_of_all_cells_V": {"mean": -0.104, "standard_error": 0.07, "cells": 127, "mean_from_the_stack_with_no_layer": 0.164}, "r2SCAN": {"vacuum_step_hafnia_less_silica_eV": -0.217, "slab_gap_eV": 3.533, "highest_filled_state_shares": {"O": 0.95, "Si": 0.0, "Hf": 0.04, "Lu": 0.01, "W": 0.0}, "lowest_empty_state_shares": {"O": 0.39, "Si": 0.0, "Hf": 0.04, "Lu": 0.02, "W": 0.54}, "threshold_shift_V": -0.58, "largest_force_left_eV_per_angstrom": 0.087, "dopants": {"Lu": {"effective_coordination_number": 5.45, "oxygen_bond_angstrom": 2.2, "share_of_its_oxygens_on_Si": 0.36, "share_of_its_oxygens_on_Hf": 0.5}, "W": {"effective_coordination_number": 4.66, "oxygen_bond_angstrom": 1.862, "share_of_its_oxygens_on_Si": 0.09, "share_of_its_oxygens_on_Hf": 0.55}}, "Si_O_Si_bridges": 43, "oxygens_on_one_Si": 10, "O_O_bonds": 0}, "structure_from_the_learned_potentials": {"cell_angstrom": [10.5, 10.5, 29.0], "elements": "O Si O O Si O O O Si O O O Si Si O O Si O O Si Si Si O O O O O O O Si Si O O Si O Si Si O Si O O O O O O O Si O O Si O Si O Si O Si O O O Si O O O Si O O Si Si O O O O O O Hf O O Hf O Hf O Hf O O Hf O O O O O O Hf O O Hf Hf O O Hf O Hf O O O O O O Hf Hf Hf O Hf O Hf Hf O Hf O O O O Hf O O O Hf Hf O O Hf O O O Hf O O Hf O O O Hf O O O O O Lu O Lu O Lu O W Lu Lu W Lu O O O O O O O O O O", "tags": "11101001111001111000000001101101110011010000100011111010011010010000101122212222121121212211212111112211211111222112112211221221122212111222122111111111111111111111111", "positions_angstrom": [[1.358, 9.495, 11.527], [1.299, 0.194, 12.678], [5.97, 6.155, 8.926], [5.727, 4.44, 7.121], [4.493, 8.342, 14.228], [9.86, 3.636, 5.721], [4.069, 10.345, 7.46], [7.741, 8.0, 10.511], [3.082, 2.053, 11.138], [7.09, 3.989, 9.593], [5.611, 9.569, 14.26], [3.89, 1.062, 5.117], [5.192, 7.603, 5.905], [8.303, 8.195, 12.107], [0.856, 4.717, 9.651], [3.186, 5.782, 8.984], [1.587, 6.057, 9.084], [2.062, 2.992, 5.47], [9.553, 6.292, 5.879], [6.739, 4.906, 8.278], [4.602, 10.347, 5.914], [10.162, 10.208, 6.347], [0.714, 2.523, 7.657], [4.682, 3.587, 5.033], [3.867, 2.398, 7.376], [7.769, 5.83, 15.506], [4.601, 2.614, 11.228], [0.279, 1.008, 5.55], [8.836, 2.149, 8.96], [8.518, 8.652, 9.214], [3.622, 2.554, 5.756], [1.237, 7.335, 10.065], [5.508, 0.189, 11.514], [6.997, 7.095, 14.82], [6.201, 0.14, 6.082], [4.479, 6.776, 8.749], [0.308, 8.399, 10.876], [0.619, 1.86, 10.049], [4.22, 1.172, 8.402], [3.186, 1.119, 9.712], [7.399, 4.626, 5.145], [4.439, 8.884, 5.207], [8.222, 4.952, 7.592], [5.248, 6.187, 5.111], [5.665, 1.381, 9.109], [1.017, 6.368, 7.587], [5.783, 4.693, 5.528], [9.318, 7.638, 8.215], [9.884, 7.682, 11.986], [0.602, 3.43, 10.596], [8.199, 9.725, 12.48], [5.778, 1.567, 10.73], [2.756, 0.862, 12.225], [8.778, 4.847, 6.046], [7.637, 7.322, 13.318], [7.301, 9.563, 6.585], [8.658, 9.953, 5.806], [2.036, 3.276, 11.393], [3.681, 8.29, 12.873], [10.303, 7.266, 6.971], [7.277, 2.061, 11.192], [10.142, 0.188, 7.901], [4.367, 7.405, 7.276], [8.22, 3.002, 10.2], [7.586, 9.566, 8.187], [0.325, 8.695, 6.317], [10.347, 1.604, 8.669], [0.586, 2.57, 6.042], [9.511, 3.604, 11.033], [6.732, 8.081, 6.182], [9.822, 9.325, 9.973], [4.322, 7.989, 9.783], [8.806, 9.418, 21.952], [5.307, 6.695, 22.152], [1.808, 8.169, 23.537], [0.068, 5.293, 16.728], [3.549, 1.773, 23.961], [0.054, 0.333, 22.431], [5.3, 4.166, 21.955], [0.054, 5.582, 22.438], [0.068, 5.309, 20.112], [5.309, 8.168, 23.542], [3.572, 5.333, 20.328], [10.074, 3.245, 15.261], [7.055, 0.331, 22.439], [7.055, 8.038, 19.807], [7.053, 1.771, 23.966], [3.962, 1.002, 16.568], [0.057, 9.464, 23.905], [1.805, 6.694, 22.15], [7.052, 5.236, 20.363], [8.736, 3.961, 19.832], [1.804, 1.445, 22.145], [7.052, 8.14, 16.095], [8.801, 2.918, 23.542], [1.8, 9.108, 19.831], [3.556, 8.004, 20.148], [8.505, 5.21, 18.239], [7.1, 1.277, 18.567], [5.332, 0.043, 18.526], [1.801, 2.917, 23.539], [7.06, 9.464, 23.915], [2.155, 5.097, 18.223], [8.782, 0.076, 18.431], [3.556, 7.025, 23.961], [5.043, 8.01, 18.063], [0.011, 0.629, 16.377], [5.38, 4.052, 19.798], [0.001, 1.252, 18.534], [3.598, 6.583, 18.685], [0.053, 1.77, 23.962], [3.555, 5.582, 22.436], [8.806, 6.695, 22.151], [3.598, 1.318, 18.672], [1.809, 3.889, 19.825], [8.804, 1.448, 22.149], [0.107, 6.54, 18.432], [0.11, 8.02, 20.106], [3.559, 9.467, 23.913], [0.058, 7.022, 23.966], [1.76, 2.498, 18.081], [8.846, 9.069, 19.805], [5.312, 9.416, 21.956], [5.305, 1.444, 22.152], [8.875, 2.65, 17.969], [8.808, 8.168, 23.539], [7.054, 5.58, 22.44], [0.026, 2.768, 19.947], [1.885, 10.463, 18.22], [3.554, 0.331, 22.435], [7.044, 4.213, 23.916], [1.811, 9.416, 21.952], [3.501, 0.063, 20.296], [5.301, 2.919, 23.541], [7.059, 0.045, 20.319], [0.139, 0.068, 20.217], [5.339, 9.105, 19.913], [8.795, 4.168, 21.958], [7.058, 7.021, 23.967], [1.801, 4.166, 21.956], [8.732, 4.332, 16.435], [0.046, 4.213, 23.912], [3.55, 4.216, 23.913], [3.537, 2.823, 20.025], [6.596, 0.994, 16.552], [1.822, 7.666, 18.222], [2.203, 10.431, 15.993], [5.283, 2.574, 18.222], [6.862, 0.489, 13.379], [9.062, 7.765, 18.168], [5.489, 9.614, 16.515], [0.194, 1.38, 12.791], [5.333, 2.524, 16.012], [3.8, 9.345, 11.166], [1.752, 3.792, 16.366], [10.357, 1.492, 14.744], [7.019, 6.846, 18.0], [8.614, 1.203, 14.46], [3.607, 8.798, 15.545], [7.099, 2.763, 19.955], [6.779, 3.58, 16.216], [5.366, 6.974, 14.542], [5.27, 5.423, 18.324], [3.92, 3.67, 16.036], [1.102, 10.108, 14.161], [1.736, 1.994, 15.093], [5.484, 2.05, 14.315]]}, "structure_after_r2SCAN": {"cell_angstrom": [10.5, 10.5, 29.0], "elements": "O Si O O Si O O O Si O O O Si Si O O Si O O Si Si Si O O O O O O O Si Si O O Si O Si Si O Si O O O O O O O Si O O Si O Si O Si O Si O O O Si O O O Si O O Si Si O O O O O O Hf O O Hf O Hf O Hf O O Hf O O O O O O Hf O O Hf Hf O O Hf O Hf O O O O O O Hf Hf Hf O Hf O Hf Hf O Hf O O O O Hf O O O Hf Hf O O Hf O O O Hf O O Hf O O O Hf O O O O O Lu O Lu O Lu O W Lu Lu W Lu O O O O O O O O O O", "tags": "11101001111001111000000001101101110011010000100011111010011010010000101122212222121121212211212111112211211111222112112211221221122212111222122111111111111111111111111", "positions_angstrom": [[1.445, 9.465, 11.446], [1.381, 0.143, 12.611], [5.976, 6.161, 8.914], [5.727, 4.44, 7.121], [4.61, 8.205, 14.161], [9.86, 3.636, 5.721], [4.069, 10.345, 7.46], [7.786, 7.966, 10.481], [3.133, 2.037, 11.136], [7.109, 4.001, 9.595], [5.714, 9.441, 14.133], [3.89, 1.062, 5.117], [5.192, 7.603, 5.905], [8.398, 8.137, 12.052], [0.897, 4.691, 9.647], [3.212, 5.752, 8.952], [1.616, 6.028, 9.063], [2.062, 2.992, 5.47], [9.553, 6.292, 5.879], [6.739, 4.906, 8.278], [4.602, 10.347, 5.914], [10.162, 10.208, 6.347], [0.714, 2.523, 7.657], [4.682, 3.587, 5.033], [3.867, 2.398, 7.376], [7.941, 5.748, 15.407], [4.65, 2.588, 11.222], [0.279, 1.008, 5.55], [8.846, 2.166, 8.947], [8.54, 8.66, 9.206], [3.622, 2.554, 5.756], [1.295, 7.319, 10.012], [5.599, 0.155, 11.48], [7.141, 6.997, 14.738], [6.201, 0.14, 6.082], [4.479, 6.776, 8.749], [0.374, 8.379, 10.816], [0.634, 1.843, 10.036], [4.22, 1.172, 8.402], [3.189, 1.144, 9.694], [7.399, 4.626, 5.145], [4.439, 8.884, 5.207], [8.222, 4.952, 7.592], [5.248, 6.187, 5.111], [5.674, 1.376, 9.094], [1.017, 6.368, 7.587], [5.783, 4.693, 5.528], [9.318, 7.638, 8.215], [9.973, 7.626, 11.913], [0.639, 3.403, 10.595], [8.336, 9.671, 12.41], [5.825, 1.548, 10.718], [2.85, 0.813, 12.197], [8.778, 4.847, 6.046], [7.738, 7.241, 13.228], [7.301, 9.563, 6.585], [8.658, 9.953, 5.806], [2.068, 3.241, 11.399], [3.771, 8.123, 12.819], [10.303, 7.266, 6.971], [7.321, 2.05, 11.166], [10.142, 0.188, 7.901], [4.367, 7.405, 7.276], [8.247, 3.016, 10.198], [7.586, 9.566, 8.187], [0.325, 8.695, 6.317], [10.347, 1.604, 8.669], [0.586, 2.57, 6.042], [9.548, 3.598, 11.027], [6.732, 8.081, 6.182], [9.866, 9.318, 9.947], [4.326, 7.987, 9.769], [9.059, 9.31, 21.801], [5.56, 6.587, 22.0], [2.061, 8.061, 23.386], [0.299, 5.209, 16.599], [3.802, 1.665, 23.81], [0.306, 0.224, 22.28], [5.553, 4.057, 21.804], [0.307, 5.473, 22.287], [0.327, 5.214, 19.954], [5.562, 8.06, 23.391], [3.807, 5.23, 20.176], [10.24, 3.206, 15.092], [7.308, 0.223, 22.287], [7.299, 7.962, 19.663], [7.306, 1.662, 23.815], [4.173, 0.914, 16.414], [0.31, 9.356, 23.753], [2.058, 6.586, 21.998], [7.3, 5.135, 20.212], [8.978, 3.871, 19.692], [2.056, 1.337, 21.994], [7.236, 8.072, 15.969], [9.054, 2.809, 23.391], [2.042, 9.01, 19.688], [3.798, 7.902, 20.021], [8.75, 5.147, 18.117], [7.334, 1.183, 18.41], [5.566, -0.033, 18.394], [2.054, 2.809, 23.388], [7.313, 9.356, 23.764], [2.422, 5.006, 18.056], [9.023, 0.007, 18.294], [3.809, 6.917, 23.81], [5.272, 7.927, 17.933], [0.199, 0.58, 16.282], [5.624, 3.956, 19.648], [0.24, 1.179, 18.412], [3.84, 6.492, 18.552], [0.306, 1.662, 23.811], [3.808, 5.474, 22.285], [9.059, 6.587, 21.999], [3.83, 1.231, 18.53], [2.053, 3.805, 19.67], [9.057, 1.34, 21.998], [0.34, 6.471, 18.294], [0.349, 7.923, 19.968], [3.812, 9.359, 23.762], [0.311, 6.914, 23.814], [1.986, 2.425, 17.928], [9.092, 8.991, 19.661], [5.565, 9.307, 21.805], [5.558, 1.336, 22.001], [9.123, 2.587, 17.821], [9.061, 8.06, 23.388], [7.307, 5.472, 22.288], [0.269, 2.674, 19.817], [2.12, 10.383, 18.078], [3.807, 0.223, 22.284], [7.297, 4.105, 23.765], [2.064, 9.308, 21.801], [3.743, -0.037, 20.14], [5.554, 2.811, 23.39], [7.303, -0.041, 20.163], [0.384, -0.034, 20.071], [5.572, 9.017, 19.775], [9.048, 4.059, 21.807], [7.311, 6.913, 23.816], [2.054, 4.058, 21.804], [8.947, 4.262, 16.336], [0.299, 4.105, 23.761], [3.803, 4.108, 23.762], [3.772, 2.723, 19.872], [6.789, 0.88, 16.377], [2.064, 7.579, 18.095], [2.377, 10.386, 15.862], [5.511, 2.482, 18.062], [6.989, 0.408, 13.354], [9.306, 7.702, 18.016], [5.641, 9.515, 16.409], [0.308, 1.341, 12.707], [5.55, 2.441, 15.877], [3.884, 9.312, 11.202], [1.994, 3.747, 16.209], [10.506, 1.449, 14.668], [7.261, 6.771, 17.872], [8.784, 1.09, 14.385], [3.74, 8.686, 15.471], [7.341, 2.668, 19.783], [7.014, 3.468, 16.069], [5.506, 6.855, 14.481], [5.522, 5.339, 18.198], [4.148, 3.59, 15.908], [1.203, 10.009, 14.065], [1.912, 1.916, 14.948], [5.65, 2.006, 14.157]]}, "run_times": ["melt and quench of 2 cells with the learned potential PET-MAD, 64 runs (167 atoms): 3,317 to 6,830 s each on 4 vCPUs (AMD EPYC).", "r²SCAN relaxation, 128 runs (167 atoms): 148 to 882 s each on 16 vCPUs (AMD EPYC, Intel Xeon).", "HSE06 single point, 4 runs (167 atoms): 535 to 853 s each on 16 vCPUs (AMD EPYC, Intel Xeon)."]}